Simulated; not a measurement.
{"formula": "CdF2", "space_group": "Fm-3m", "property": "the optical frequencies, with the atoms that move in each", "method": {"name": "lattice dynamics at Γ, starting from the crystal as relaxed in vdW-DF2", "program": "VASP 6.6.1", "run_in": "vdW-DF2", "as_run": ["VASP calculated the vibrations at Γ from displacements in vdW-DF2, for the relaxed crystal."], "in_general": "The harmonic frequencies at the zone centre of the primitive cell are calculated in the ground state's own method and magnetic order, for a metal or an insulator. They leave out the longitudinal shift, anharmonicity and the rest of the zone, so they can't show that a crystal is stable. Against 15 or more crystals' measurements, r²SCAN's and HSE06's highest frequency was typically 2 or 3% off, more if soft. Our DFT code gives the force constants, or VASP the forces on displaced atoms, from which our own scripts take them. The scripts impose the crystal's symmetry and the acoustic sum rule, and find the modes."}, "notes": ["VASP calculated the vibrations at Γ from displacements in vdW-DF2, for the relaxed crystal."], "structure": {"cell": {"a": 5.547}, "sites": [["Cd", "4a", 0, 0, 0], ["F", "8c", 0.25, 0.25, 0.25]], "relaxed_in": "vdW-DF2", "starting_structure": "a measured one from the Crystallography Open Database"}, "values": {"lowest_optical_vibration_at_Γ_in_cm⁻¹": 197, "highest_vibration_at_Γ_without_the_longitudinal_shift_in_cm⁻¹": 286}, "notes_on_the_results": {"notes": ["Optical vibrations at Γ in cm⁻¹, each with the element that has the largest share of its kinetic energy: 197 (×3, 75% F), 286 (×3, 100% F). In a polar crystal these are the transverse frequencies.", "Each element's frequency in cm⁻¹, if one of its atoms moved in every primitive cell, all in step, with the other atoms held, as a root mean square over sites and directions: Cd 99 and F 235. That leaves out the forces between an atom and its own copies, the nearest 3.9 Å away, so an atom that moved alone could be far faster. The root mean square of all the frequencies at Γ, with the three acoustic ones as zero, is 201 cm⁻¹."]}, "run_times": {"this_calculation": ["VASP, vdW-DF2 forces in one displaced cell for Γ phonons, 2 runs (3 atoms, 6×6×6 k-mesh): 15 to 21 s each on 16 vCPUs."]}}